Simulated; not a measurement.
{"formula": "AgAuSbTe3", "space_group": "P2_1/m", "property": "band gap", "method": {"name": "HSE06, without phonons or spin–orbit coupling, but for the values that name the coupling", "program": "dft", "known_error": "In our tests HSE06 closed several narrow gaps, of up to 0.3 eV, and an optical one of 0.75 eV. A zero can also be false where the real crystal has a lower symmetry."}, "notes": ["The calculation keeps the crystal's symmetry, so it could miss a gap that needs orbitals or charges to order, or atoms to pair."], "structure": {"cell": {"a": 8.296, "b": 4.359, "c": 9.149, "beta": 94.92}, "sites": [["Ag", "2e", 0.1412, 0.25, 0.161], ["Au", "2e", 0.6015, 0.25, 0.5011], ["Sb", "2e", 0.6437, 0.25, 0.1755], ["Te", "2e", 0.1046, 0.25, 0.8511], ["Te", "2e", 0.2108, 0.25, 0.4679], ["Te", "2e", 0.6196, 0.25, 0.8578]], "relaxed_in": "r²SCAN+rVV10", "starting_structure": "a calculated one from the Alexandria database"}, "values": {"band_gap_eV": 0.0, "band_gap_with_spin_orbit_eV": 0.0}, "ground_state": {"method": "r²SCAN+rVV10", "program": "dft", "energy_above_hull_meV_per_atom": 45, "band_gap_eV": 0.0, "band_gap_with_spin_orbit_eV": 0.0, "magnetic_order": "none"}, "notes_on_the_results": {"notes": ["When HSE06 is made self-consistent with spin–orbit coupling, there is still no gap."]}, "run_times": {"this_property": ["HSE06 single point with band energies (12 atoms, 48 k-points, bands at 11 k-points): 64 s on 16 vCPUs (Intel Xeon).", "HSE06 single point (12 atoms, 48 k-points): 50 s on 16 vCPUs (Intel Xeon).", "r²SCAN+SOC single point with band energies (12 atoms, 80 k-points, with a search for the band edges over many further k-points): 51 s on 16 vCPUs (Intel Xeon).", "HSE06+SOC single point with band energies (12 atoms, 48 k-points, bands at 2 k-points): 18 min on 16 vCPUs (Intel Xeon).", "r²SCAN single point (12 atoms, 36 k-points): 14 s on 4 vCPUs (Intel Xeon).", "r²SCAN single point (12 atoms, 300 k-points): 22 s on 16 vCPUs (Intel Xeon).", "r²SCAN single point with band energies (12 atoms, 140 k-points, bands at 210 k-points): 31 s on 16 vCPUs (Intel Xeon).", "Together these used 5.9 vCPU-hours."]}}